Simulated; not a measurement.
{"material": "amorphous Hf₇₉La₂₁ oxide", "nominal_atomic_percent": {"Hf": 27.29, "La": 7.25, "O": 65.46}, "how_its_cells_were_made": "The learned potential PET-MAD-S 1.6 cooled 6 melts of about 100 atoms (starting temperature 4300 to 4500 K) at 94 to 99 K/ps, with its pressure corrected to DFT's, to 45% of their starting temperature, and then to 300 K in a few ps. VASP, in r²SCAN+rVV10 without spin, then relaxed each glass's atoms and volume at 0 K. Springs kept the hot anions from pairing. So fast a quench leaves more disorder than a real glass has, and the composition may really crystallise or unmix.", "cell": "Number 6 of 6. One cell's values scatter about the glass's.", "atoms_in_the_cell": {"Hf": 28, "La": 8, "O": 68}, "structure": {"method": "A learned potential's quench, last relaxed in r²SCAN+rVV10 by our DFT code.", "cubic_cell_side_angstrom": 11.211, "positions_angstrom": {"Hf": [[4.88, 8.87, 7.05], [2.0, 9.64, 2.49], [9.24, 9.34, 3.13], [10.85, 7.1, 5.47], [8.6, 7.92, 8.24], [0.18, 0.55, 3.8], [2.8, 6.3, 7.46], [5.26, 3.39, 3.02], [1.16, 1.4, 6.93], [6.34, 1.26, 5.27], [3.19, 0.89, 0.98], [8.62, 3.01, 2.62], [10.55, 1.8, 9.45], [9.24, 10.67, 6.02], [1.19, 9.22, 7.46], [6.27, 0.19, 1.67], [0.42, 2.69, 1.14], [4.18, 0.64, 8.3], [9.9, 4.59, 7.49], [4.16, 3.55, 6.18], [7.43, 10.59, 9.22], [6.18, 8.95, 4.16], [7.46, 2.44, 8.1], [0.44, 6.92, 9.5], [5.59, 5.66, 9.08], [7.55, 8.49, 0.52], [5.75, 6.04, 1.42], [3.43, 0.02, 4.82]], "La": [[7.49, 5.58, 5.03], [0.9, 4.01, 4.31], [10.43, 6.23, 2.01], [8.29, 4.7, 10.66], [3.54, 6.75, 4.04], [10.92, 9.82, 10.97], [3.72, 8.84, 10.74], [2.86, 3.58, 9.98]], "O": [[6.54, 3.8, 9.26], [4.28, 9.27, 4.77], [0.3, 7.34, 0.17], [9.98, 5.85, 9.12], [10.5, 2.34, 3.16], [9.59, 7.53, 3.89], [2.01, 10.25, 0.56], [8.99, 4.81, 3.49], [7.71, 1.5, 1.65], [6.11, 0.88, 8.8], [3.39, 1.24, 10.06], [4.9, 1.82, 1.79], [1.31, 1.08, 2.15], [10.84, 0.68, 5.85], [5.0, 11.12, 6.36], [6.63, 8.98, 8.14], [1.81, 8.57, 9.26], [4.46, 7.23, 8.37], [3.03, 2.27, 7.47], [2.89, 8.18, 6.63], [11.17, 9.93, 2.54], [4.39, 2.05, 4.63], [5.9, 7.18, 3.16], [2.02, 5.67, 9.19], [5.24, 4.64, 4.85], [7.8, 6.46, 0.95], [9.43, 11.18, 3.93], [4.26, 4.71, 7.86], [8.67, 0.96, 9.12], [7.36, 6.49, 9.09], [0.98, 6.6, 4.06], [9.65, 3.71, 1.0], [4.69, 10.73, 0.54], [7.25, 9.47, 2.37], [5.97, 7.65, 5.8], [7.17, 10.51, 0.0], [10.86, 9.12, 6.03], [6.72, 4.23, 1.88], [1.65, 10.32, 4.4], [10.68, 0.98, 0.05], [9.18, 3.31, 9.0], [9.44, 8.6, 1.29], [2.7, 5.04, 5.81], [2.99, 8.0, 2.18], [8.81, 9.94, 7.76], [7.99, 9.38, 4.97], [0.38, 0.29, 8.53], [5.65, 7.82, 0.38], [7.94, 1.0, 6.42], [9.08, 6.69, 6.66], [4.21, 9.95, 8.72], [4.87, 5.35, 10.86], [10.64, 8.51, 8.71], [1.76, 1.72, 4.95], [10.76, 5.03, 5.75], [7.02, 2.72, 4.05], [0.09, 2.98, 7.59], [8.55, 8.86, 10.06], [0.84, 6.98, 7.21], [5.8, 2.56, 6.82], [6.0, 11.11, 3.8], [0.75, 4.45, 2.13], [4.24, 5.04, 2.44], [8.16, 3.99, 6.76], [0.54, 3.2, 10.34], [3.47, 11.01, 2.81], [2.41, 10.91, 6.89], [2.5, 2.82, 0.83]]}}, "density": {"method": "The volume that VASP's r²SCAN+rVV10 gave after the learned potential's quench.", "known_error": "It was 4% from the measured density (root mean square) in 45 oxide glasses and dense films.", "g_per_cm3": 8.48}, "thermal_conductivity": {"method": "Calculated by the harmonic theory of Allen and Feldman, in r²SCAN+rVV10 without spin, by our plane-wave PAW DFT code. That relaxed the cell's atoms again at its volume, to 0.003 eV/Å, and found its force constants by perturbation theory, at 500 eV and Γ. They were interpolated to 4×4×4 wavevectors, with the long-ranged forces of the Born charges. A mode's diffusivity sums its couplings to the others by the heat flux, and we gave that sum's delta function a Gaussian's standard deviation of 1 meV, which is four spacings of the lower half of the modes. The modes have Bose–Einstein statistics, and the structure is frozen at every temperature. Anharmonicity, the long free paths of sound waves, any electrons' heat and a film's interfaces are left out.", "known_error": "It usually reads low, and it failed its check on films. For about 55 bulk oxide glasses at room temperature, it gave a median 0.8 of the measured value, and 0.65 to 1.1 for eight in ten. About a quarter of those were measured as diffusivities, which we multiplied by our own heat capacities. For 19 oxide and nitride films the median was 0.8 too, but that range was 0.5 to 1.6, and it predicted the changes between one laboratory's films no better than assuming none. In–Zn and In–Ga–Zn oxides read 0.45 to 0.75, and no oxide of Hf or Zr could be checked. Other temperatures are nearly unchecked, and the cold values can be much lower still, as Si₃N₄'s was at 100 K.", "at_300_k_w_per_m_k": 0.773, "along_x_y_and_z_at_300_k_w_per_m_k": [0.762, 0.792, 0.763], "by_temperature_w_per_m_k": {"100 K": 0.394, "150 K": 0.536, "200 K": 0.642, "250 K": 0.719, "300 K": 0.773, "400 K": 0.839, "500 K": 0.876, "600 K": 0.897}}, "dielectric_response": {"method": "Perturbation theory in r²SCAN+rVV10 by our DFT code, on a shifted 2×2×2 mesh, with the ions' part from the harmonic modes at Γ. One soft mode can dominate that part in a cell.", "known_error": "These weren't themselves checked against measurements. In 356 oxide cells both constants were a median 2% above those of a method in VASP, whose static constant erred by about 25% against measured oxides. That one was 1.6 to 1.8 times too high for five of nine films with much La or Zr, and only 0.4 to 0.6 of the four highest measured constants, those of Nb₂O₅, SrTa₂O₆, LaLuO₃ and a bismuth borate.", "electronic_dielectric_constant": 4.24, "static_dielectric_constant": 20.3, "mean_born_charges_e": {"Hf": 4.86, "La": 4.28, "O": -2.5}}, "run_times": ["r²SCAN+rVV10 relaxation, perturbation theory with a field and Allen–Feldman sums in our DFT code (104 atoms): 1,147 s on 16 vCPUs (AMD EPYC)."]}